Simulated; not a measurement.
{"formula": "Rb2ScUSe4", "space_group": "P2/m", "property": "magnetic ground state among collinear orders", "method": {"name": "r²SCAN+rVV10", "program": "dft", "known_error": "On compounds of Ce, Yb and the actinides in our tests, it told rightly whether a magnet has a net moment or is an antiferromagnet in 29 of 41, and gave moments to 30 of 43 that have no magnetic order. Its competing phases and elements may have used any of our builds. Put on one zero, their energies agreed within 0.13 meV per atom in nine of ten, but about one magnetic run in fifty ended in another state."}, "notes": ["The moments are spins alone, and a site's is that within a sphere whose radius is about 0.4 of its atom's shortest bond.", "The values with spin–orbit coupling rest on a further run, with no atom moved and the spins started along c. All the others leave it out. A small change in an actinide's spin doesn't show that the coupling matters little.", "The polarisation is averaged over about 0.1 eV.", "A partly filled 5f shell has several states in r²SCAN, and a calculation can end in one that is up to 0.1 eV per atom above the lowest, with another gap and another ranking of the magnetic orders.", "The moments on uranium are the spins alone, without the orbital moment, which opposes the spin and is usually as large or larger. The real moments on uranium, and their order, may be quite different, or they may vanish.", "r²SCAN+rVV10 can give a metal moments that are too large, or that the real one lacks, and can choose the wrong order."], "caution": "Some of these results are doubtful; see the notes after them.", "structure": {"cell": {"a": 7.205, "b": 4.171, "c": 8.237, "beta": 106.89}, "sites": [["Rb", "1a", 0, 0, 0], ["Rb", "1e", 0.5, 0.5, 0], ["Sc", "1f", 0, 0.5, 0.5], ["U", "1g", 0.5, 0, 0.5], ["Se", "2m", 0.2157, 0, 0.6909], ["Se", "2n", 0.2503, 0.5, 0.3017]], "relaxed_in": "r²SCAN+rVV10", "starting_structure": "a calculated one from the Alexandria database"}, "values": {"magnetic_order": "ferromagnetic", "kind_of_order_is_decided_in_this_method": false, "net_moment_μB_per_formula_unit": 3.0, "magnetisation_T": 0.15, "site_moments_μB": {"Sc": 0.09, "U": 2.6}, "spin_polarisation_at_fermi_level_percent": 99, "whole_band_gap_of_the_insulating_spin_eV": 2.22, "with_spin_orbit": {"sizes_of_spin_moments_μB": {"U": 2.41}, "net_spin_moment_μB_per_formula_unit": 2.88}, "without_it_on_the_same_k_points": {"sizes_of_spin_moments_μB": {"U": 2.6}, "net_spin_moment_μB_per_formula_unit": 3.0}, "list_of_orders": [{"order": "spins opposed in none of the U–U pairs at 4.17 Å, half at 7.21 Å and all at 8.24 Å", "energy_meV_per_magnetic_atom": -8.3}, {"order": "spins opposed in none of the U–U pairs at 4.17 Å, all at 7.21 Å and none at 8.24 Å", "energy_meV_per_magnetic_atom": -6.1}, {"order": "spins opposed in none of the U–U pairs at 4.17 Å, all at 7.21 Å and all at 8.24 Å", "energy_meV_per_magnetic_atom": -5.4}, {"order": "spins opposed in none of the U–U pairs at 4.17 Å, none at 7.21 Å and half at 8.24 Å", "energy_meV_per_magnetic_atom": -0.8}, {"order": "parallel spins", "energy_meV_per_magnetic_atom": 0}, {"order": "spins opposed in all of the U–U pairs at 4.17 Å, none at 7.21 Å and all at 8.24 Å", "energy_meV_per_magnetic_atom": 14.1}]}, "ground_state": {"method": "r²SCAN+rVV10", "program": "dft", "energy_above_hull_meV_per_atom": 19}, "notes_on_the_results": {"notes": ["By their coarse meshes of k-points, the list's energies can be several meV off.", "The magnetic order is undecided, since the lowest states are too close to rank with confidence. One of them has opposed spins and no net moment, and the values are for another.", "This is the lowest state found from 12 collinear starts. The list's distances and energies, per U, are from rougher runs with fewer k-points, on the structure relaxed from parallel spins. With the two compared states relaxed and with the full k-points, the best other state lies 1.9 meV per U higher. The list leaves out further states, from −0.5 up.", "It is a half-metal, with its gap in the minority spin. r²SCAN puts the filled 5f levels of uranium too high and the empty ones too low, which can close a gap, and then makes its magnetic order and spin polarisation unreliable.", "The ground state's bands, in r²SCAN+rVV10, touch or overlap only slightly, and that functional can close a real gap.", "Spin–orbit coupling takes the ground state's density of states at the Fermi level from 0.07 to 0.11 per eV per atom."]}}